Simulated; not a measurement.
{"formula": "Y3Ni8Ag", "space_group": "R3m", "property": "plasma frequency and Fermi velocity", "method": {"name": "r²SCAN", "program": "The DFT code and BoltzTraP2 26.3.1", "known_error": "In our tests on 28 metals, its plasma frequencies missed the measured ones by 13% in the median and were mostly too high, most of all in the magnets Fe and FeSn, at 1.7 and 2.6 times the measured."}, "notes": ["BoltzTraP2 interpolated the bands from 132 irreducible k-points. The sums over the Fermi surface are at 300 K, without spin–orbit coupling. The plasma frequency is Drude's, unscreened. All electrons are taken to have one mean free path λ, which isn't calculated. Correlations that make electrons heavier are left out.", "These are the figures of the magnetic order that is given, and can change much with that order."], "caution": "The crystal's structure or ground state is in some doubt; see the notes after the results.", "structure": {"cell": {"a": 4.962, "c": 24.445}, "sites": [["Y", "3a", 0, 0, 0], ["Y", "3a", 0, 0, 0.1297], ["Y", "3a", 0, 0, 0.5152], ["Ni", "3a", 0, 0, 0.3188], ["Ni", "3a", 0, 0, 0.819], ["Ni", "9b", 0.1675, 0.8325, 0.4022], ["Ni", "9b", 0.1687, 0.8313, 0.9024], ["Ag", "3a", 0, 0, 0.6352]], "relaxed_in": "r²SCAN", "starting_structure": "a calculated one from the Alexandria database"}, "values": {"plasma_frequency_eV": 2.72, "rms_fermi_velocity_1e5_m_per_s": 2.51, "resistivity_times_mean_free_path_1e-16_ohm_m2": 18.3, "lowest_plasma_frequency_eV": 2.62, "highest_plasma_frequency_eV": 2.77, "resistivity_times_mean_free_path_along_best_axis_1e-16_ohm_m2": 17.6, "resistivity_times_mean_free_path_along_worst_axis_1e-16_ohm_m2": 20.0, "spin_polarisation_of_current_percent": -9}, "ground_state": {"method": "r²SCAN", "program": "dft", "energy_above_hull_meV_per_atom": 18, "magnetic_order": "ferromagnetic", "kind_of_order_is_decided_in_this_method": false}, "notes_on_the_results": {"notes": ["The plasma frequency is 2.77 eV in the ab plane and 2.62 along c, with a root mean square of 2.72.", "The resistivity times λ is 17.6 × 10⁻¹⁶ Ω m² in the ab plane and 20.0 along c, with a harmonic mean of 18.3.", "The mean plasma frequency is 1.84 eV for the majority spin and 2.01 eV for the minority spin, which add in squares. In these sums the two spins have 0.19 and 0.46 states per eV and atom, with root-mean-square velocities of 3.15 and 2.20 × 10⁵ m/s. With one relaxation time, the current's spin polarisation is 9%, in favour of the minority spin.", "The remaining notes are on the crystal's structure and ground state.", "The magnetic order is undecided, since the lowest states are too close to rank with confidence. DFT often gives a metal weak moments that the real one lacks, so this one's may not be real."]}, "run_times": {"this_property": ["r²SCAN single point with band energies, 3 runs (12 atoms, 500 k-points, spin-polarised): from 33 s (bands at 58 k-points) to 82 s (bands at 320 k-points) on 16 vCPUs (AMD EPYC), summing to 2.5 min.", "BoltzTraP2, band interpolation and Boltzmann transport, 2 runs (12 atoms, 19 bands): 6 s (58 irreducible k-points) and 7 s (132 irreducible k-points) on 4 vCPUs (AMD EPYC).", "Together these used 41 vCPU-minutes."]}}